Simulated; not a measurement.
{"material": "Cr(110) on Pd₂Si(11−21) (Fe₂P structure)", "family": "metal films on silicides and a germanide", "design": {"metal": "Cr(110)", "substrate": "Pd2Si(11-21)"}, "interface": "Cr(110) on Pd₂Si(11−21) (Fe₂P structure)", "metal_structure": "bcc", "model": "A clean film on a clean face, at 0 K. It is strained to a common cell with at least six of its atoms to a layer, and never to a smaller one or a multiple of that, even where the two lattices match, so it usually meets the face at many different sites. The work of adhesion is the work to part them, or twice the metal's surface energy if that is less. The contact angle follows from it by the Young–Dupré equation.", "method": "r²SCAN+rVV10 with PAW at 450 eV, in our DFT code. The learned potential PET-MAD searched for the face's reconstruction and the film's placing, and DFT relaxed the lowest that it found, with the ceramic's lower half held and the film's outer layers rigid. There is no dipole correction. The metal's surface energy is for the film's own strain, by r²SCAN+rVV10 in our DFT code, with its own PAW datasets and a smooth cutoff centred on 480 eV. The crystal was strained in the plane as the film is, and its planes' spacing was relaxed. A slab of eight such planes, with one cell in the plane and so no room to reconstruct, was relaxed, and counted from that crystal. With no strain that method gives 3.13 J/m², against 3.13 at 450 eV in our DFT code. Each material's crystal, the ceramic's surface energy and an insulator's band edges were calculated once beforehand, and aren't among this design's timed runs. The crystals and edges are from our DFT code, and a surface energy whose method isn't given above is from our DFT code.", "check_against_measurements": {"summary": "No measurement of wetting was found for these crystals, so the values are unchecked. On insulating oxides and halides, the same method's changes were 0.73 J/m² off, against 0.84 for predicting none.", "properties": {}}, "warnings": ["This method makes chromium far too magnetic, with 2.4 to 2.8 μB inside test films and a lattice constant of 2.945 Å in our DFT code, and 2.7 μB and 2.950 Å for the crystal in VASP, against a measured 0.62 μB and 2.884 Å (as quoted by Harris-Lee et al. 2021, arXiv:2103.02532). Held nonmagnetic, in cells of other strains, its surface energy was a quarter higher, and its work to part about 0.1 J/m² higher on three oxides and 1.0 higher on one nitride. So its values needn't be real chromium's.", "The pair was screened for reactions by a potential with no spin, which can miss this metal's."], "caution": "Some of these results are doubtful; see the notes after them.", "work_of_adhesion_J_per_m2": 3.56, "work_to_part_J_per_m2": 3.56, "work_to_part_before_sides_relax_J_per_m2": 3.83, "work_to_part_by_PET_MAD_J_per_m2": 3.61, "given_back_as_sides_relax_J_per_m2": {"film": 0.07, "ceramic": 0.2}, "contact_angle_degrees": 73, "metal_surface_energy_J_per_m2": 2.76, "ceramic_surface_energy_mean_of_both_faces_J_per_m2": 1.76, "first_layer_above_highest_ceramic_atom_angstrom": 1.92, "first_layer_to_nearest_ceramic_atom": {"Cr–Si": {"least_angstrom": 2.42, "mean_angstrom": 2.76, "film_atoms": 16, "film_atoms_near_the_least": 11, "near_means_within_angstrom": 0.35}, "Cr–Pd": {"least_angstrom": 2.53, "mean_angstrom": 2.72, "film_atoms": 16, "film_atoms_near_the_least": 13, "near_means_within_angstrom": 0.35}}, "in_the_top_angstrom_of_a_cell_of_the_bare_face": "3 Si and 6 Pd", "area_angstrom2": 106.2, "film_principal_strains": [0.0645, 0.017], "angle_as_laid_between_film_shortest_in_plane_bond_and_face_shortest_repeat_degrees": 9.6, "k_mesh": [4, 2, 1], "crystals": ["Pd₂Si is indexed in P-62m, with a = 6.460 Å, c = 3.479 Å, as DFT relaxed it. It started from the Crystallography Open Database's entry 9017376, which PET-MAD relaxed first."], "structure_relaxed_by_PET_MAD": {"cell_angstrom": [[-1.195, 7.239, 0.0], [-14.675, 0.0, 0.0], [0.0, 0.0, 26.761]], "elements": ["Si", "Si", "Pd", "Pd", "Pd", "Pd", "Pd", "Pd", "Pd", "Pd", "Pd", "Pd", "Pd", "Pd", "Si", "Si", "Si", "Si", "Si", "Si", "Pd", "Pd", "Pd", "Pd", "Pd", "Pd", "Pd", "Pd", "Pd", "Pd", "Pd", "Pd", "Si", "Si", "Si", "Si", "Si", "Si", "Pd", "Pd", "Pd", "Pd", "Pd", "Pd", "Pd", "Pd", "Pd", "Pd", "Pd", "Pd", "Si", "Si", "Si", "Si", "Si", "Si", "Pd", "Pd", "Pd", "Pd", "Pd", "Pd", "Pd", "Pd", "Pd", "Pd", "Pd", "Pd", "Si", "Si", "Si", "Si", "Cr", "Cr", "Cr", "Cr", "Cr", "Cr", "Cr", "Cr", "Cr", "Cr", "Cr", "Cr", "Cr", "Cr", "Cr", "Cr", "Cr", "Cr", "Cr", "Cr", "Cr", "Cr", "Cr", "Cr", "Cr", "Cr", "Cr", "Cr", "Cr", "Cr", "Cr", "Cr", "Cr", "Cr", "Cr", "Cr", "Cr", "Cr", "Cr", "Cr", "Cr", "Cr", "Cr", "Cr", "Cr", "Cr", "Cr", "Cr", "Cr", "Cr", "Cr", "Cr", "Cr", "Cr", "Cr", "Cr", "Cr", "Cr", "Cr", "Cr", "Cr", "Cr", "Cr", "Cr"], "positions_angstrom": [[-2.716, 5.429, 5.525], [-10.053, 5.429, 5.525], [-1.208, 7.215, 5.5], [-8.545, 7.215, 5.5], [-5.595, 2.074, 5.972], [-12.932, 2.074, 5.972], [-5.034, 4.941, 5.963], [-12.371, 4.941, 5.963], [-2.824, 3.063, 5.966], [-10.161, 3.063, 5.966], [-2.591, 0.247, 6.527], [-9.928, 0.247, 6.527], [-7.85, 4.726, 6.533], [-15.187, 4.726, 6.533], [-0.731, 2.037, 6.469], [-8.068, 2.037, 6.469], [-6.381, 6.849, 6.421], [-13.719, 6.849, 6.421], [-4.485, 3.353, 7.716], [-11.822, 3.353, 7.716], [-2.925, 5.198, 7.933], [-10.262, 5.198, 7.933], [-7.305, 0.107, 8.315], [-14.642, 0.107, 8.315], [-6.812, 2.895, 8.343], [-14.149, 2.895, 8.343], [-4.584, 0.98, 8.31], [-11.921, 0.98, 8.31], [-2.254, 2.586, 8.727], [-9.591, 2.586, 8.727], [-5.613, 5.437, 8.727], [-12.95, 5.437, 8.727], [-3.669, 7.206, 8.978], [-11.006, 7.206, 8.978], [-0.825, 4.793, 8.978], [-8.162, 4.793, 8.978], [-6.163, 1.43, 10.203], [-13.51, 1.34, 10.133], [-4.585, 3.326, 10.21], [-11.912, 3.182, 10.226], [-2.85, 5.422, 10.76], [-10.098, 5.286, 10.743], [-1.182, 0.902, 10.754], [-8.44, 0.868, 10.751], [-7.453, 6.294, 10.705], [-14.837, 6.219, 10.7], [-7.282, 3.456, 11.128], [-14.62, 3.401, 11.175], [-3.986, 0.769, 11.119], [-11.199, 0.443, 11.069], [-5.269, 5.453, 11.284], [-12.713, 5.181, 11.235], [-2.461, 2.924, 11.273], [-9.764, 2.797, 11.285], [-1.748, 6.68, 12.781], [-9.071, 6.553, 12.751], [-6.266, 1.273, 12.882], [-13.485, 1.024, 12.579], [-4.754, 3.767, 13.067], [-11.548, 2.91, 13.083], [-4.052, 6.6, 13.227], [-11.438, 5.707, 13.176], [-2.091, 4.371, 13.22], [-9.103, 4.187, 13.183], [-6.752, 5.859, 13.315], [-14.248, 5.49, 13.301], [-1.326, 1.82, 13.364], [-9.221, 1.225, 13.355], [-7.043, 3.374, 13.692], [-13.917, 3.164, 13.599], [-3.816, 1.586, 13.557], [-11.516, 0.43, 13.704], [-20.583, 7.59, 15.4], [-16.639, 5.956, 15.4], [-25.798, 6.875, 15.549], [-21.966, 4.944, 15.61], [-19.132, 10.38, 15.407], [-29.834, 8.609, 15.427], [-27.239, 4.162, 15.438], [-24.404, 9.601, 15.537], [-21.59, 9.79, 15.482], [-17.912, 8.005, 15.545], [-27.091, 9.188, 15.532], [-23.208, 7.269, 15.332], [-19.295, 5.31, 15.451], [-15.375, 3.698, 15.499], [-28.559, 6.56, 15.552], [-24.759, 4.644, 15.489], [-22.508, 8.568, 17.268], [-18.597, 6.749, 17.286], [-27.848, 7.794, 17.318], [-23.903, 5.925, 17.271], [-19.918, 4.072, 17.287], [-17.162, 9.523, 17.278], [-29.281, 5.019, 17.276], [-26.468, 10.503, 17.29], [-19.809, 9.057, 17.325], [-15.887, 7.283, 17.265], [-25.157, 8.203, 17.3], [-21.234, 6.352, 17.297], [-17.267, 4.574, 17.276], [-29.166, 10.006, 17.263], [-26.613, 5.492, 17.304], [-22.601, 3.634, 17.303], [-20.536, 7.725, 19.178], [-16.569, 5.915, 19.178], [-25.89, 6.82, 19.178], [-21.922, 5.01, 19.178], [-19.15, 10.44, 19.178], [-29.857, 8.63, 19.178], [-27.276, 4.105, 19.178], [-24.503, 9.534, 19.178], [-21.827, 9.987, 19.178], [-17.859, 8.177, 19.178], [-27.18, 9.082, 19.178], [-23.213, 7.272, 19.178], [-19.246, 5.462, 19.178], [-15.278, 3.653, 19.178], [-28.566, 6.367, 19.178], [-24.599, 4.558, 19.178], [-22.52, 8.63, 21.26], [-18.552, 6.82, 21.26], [-27.873, 7.725, 21.26], [-23.906, 5.915, 21.26], [-19.939, 4.105, 21.26], [-17.166, 9.534, 21.26], [-29.26, 5.01, 21.26], [-26.487, 10.44, 21.26], [-19.843, 9.082, 21.26], [-15.876, 7.272, 21.26], [-25.196, 8.177, 21.26], [-21.229, 6.367, 21.26], [-17.262, 4.558, 21.26], [-29.164, 9.987, 21.26], [-26.583, 5.462, 21.26], [-22.616, 3.653, 21.26]]}, "structure_relaxed_by_DFT": {"cell_angstrom": [[-1.195, 7.239, 0.0], [-14.675, 0.0, 0.0], [0.0, 0.0, 26.761]], "elements": ["Si", "Si", "Pd", "Pd", "Pd", "Pd", "Pd", "Pd", "Pd", "Pd", "Pd", "Pd", "Pd", "Pd", "Si", "Si", "Si", "Si", "Si", "Si", "Pd", "Pd", "Pd", "Pd", "Pd", "Pd", "Pd", "Pd", "Pd", "Pd", "Pd", "Pd", "Si", "Si", "Si", "Si", "Si", "Si", "Pd", "Pd", "Pd", "Pd", "Pd", "Pd", "Pd", "Pd", "Pd", "Pd", "Pd", "Pd", "Si", "Si", "Si", "Si", "Si", "Si", "Pd", "Pd", "Pd", "Pd", "Pd", "Pd", "Pd", "Pd", "Pd", "Pd", "Pd", "Pd", "Si", "Si", "Si", "Si", "Cr", "Cr", "Cr", "Cr", "Cr", "Cr", "Cr", "Cr", "Cr", "Cr", "Cr", "Cr", "Cr", "Cr", "Cr", "Cr", "Cr", "Cr", "Cr", "Cr", "Cr", "Cr", "Cr", "Cr", "Cr", "Cr", "Cr", "Cr", "Cr", "Cr", "Cr", "Cr", "Cr", "Cr", "Cr", "Cr", "Cr", "Cr", "Cr", "Cr", "Cr", "Cr", "Cr", "Cr", "Cr", "Cr", "Cr", "Cr", "Cr", "Cr", "Cr", "Cr", "Cr", "Cr", "Cr", "Cr", "Cr", "Cr", "Cr", "Cr", "Cr", "Cr", "Cr", "Cr"], "positions_angstrom": [[-2.716, 5.429, 5.525], [-10.053, 5.429, 5.525], [-1.208, 7.215, 5.5], [-8.545, 7.215, 5.5], [-5.595, 2.074, 5.972], [-12.932, 2.074, 5.972], [-5.034, 4.941, 5.963], [-12.371, 4.941, 5.963], [-2.824, 3.063, 5.966], [-10.161, 3.063, 5.966], [-2.591, 0.247, 6.527], [-9.928, 0.247, 6.527], [-7.85, 4.726, 6.533], [-15.187, 4.726, 6.533], [-0.731, 2.037, 6.469], [-8.068, 2.037, 6.469], [-6.381, 6.849, 6.421], [-13.719, 6.849, 6.421], [-4.485, 3.353, 7.716], [-11.822, 3.353, 7.716], [-2.925, 5.198, 7.933], [-10.262, 5.198, 7.933], [-7.305, 0.107, 8.315], [-14.642, 0.107, 8.315], [-6.812, 2.895, 8.343], [-14.149, 2.895, 8.343], [-4.584, 0.98, 8.31], [-11.921, 0.98, 8.31], [-2.254, 2.586, 8.727], [-9.591, 2.586, 8.727], [-5.613, 5.437, 8.727], [-12.95, 5.437, 8.727], [-3.669, 7.206, 8.978], [-11.006, 7.206, 8.978], [-0.825, 4.793, 8.978], [-8.162, 4.793, 8.978], [-6.155, 1.404, 10.179], [-13.509, 1.353, 10.113], [-4.576, 3.296, 10.219], [-11.916, 3.196, 10.242], [-2.878, 5.443, 10.763], [-10.102, 5.293, 10.748], [-1.176, 0.932, 10.737], [-8.44, 0.884, 10.736], [-7.455, 6.275, 10.714], [-14.826, 6.236, 10.686], [-7.285, 3.439, 11.085], [-14.662, 3.434, 11.114], [-3.972, 0.681, 11.078], [-11.209, 0.466, 11.041], [-5.276, 5.406, 11.283], [-12.679, 5.214, 11.228], [-2.47, 2.932, 11.272], [-9.775, 2.812, 11.291], [-1.715, 6.668, 12.653], [-9.04, 6.582, 12.666], [-6.211, 1.284, 12.857], [-13.484, 1.099, 12.558], [-4.692, 3.75, 13.101], [-11.558, 3.003, 13.165], [-3.992, 6.583, 13.258], [-11.385, 5.774, 13.2], [-2.013, 4.376, 13.206], [-9.074, 4.219, 13.17], [-6.696, 5.875, 13.328], [-14.206, 5.587, 13.283], [-1.324, 1.793, 13.367], [-9.207, 1.243, 13.343], [-7.011, 3.398, 13.553], [-13.97, 3.253, 13.457], [-3.776, 1.555, 13.433], [-11.494, 0.479, 13.597], [-20.569, 7.613, 15.461], [-16.614, 5.972, 15.419], [-25.914, 6.939, 15.617], [-21.995, 4.933, 15.626], [-19.114, 10.397, 15.445], [-29.869, 8.698, 15.435], [-27.322, 4.208, 15.461], [-24.436, 9.648, 15.561], [-21.718, 9.896, 15.545], [-17.982, 8.117, 15.595], [-27.114, 9.202, 15.578], [-23.233, 7.269, 15.36], [-19.328, 5.343, 15.488], [-15.3, 3.73, 15.525], [-28.532, 6.509, 15.625], [-24.719, 4.646, 15.522], [-22.521, 8.618, 17.565], [-18.586, 6.796, 17.585], [-27.892, 7.8, 17.618], [-23.93, 5.953, 17.574], [-19.935, 4.082, 17.586], [-17.184, 9.554, 17.569], [-29.285, 5.065, 17.581], [-26.509, 10.503, 17.593], [-19.854, 9.066, 17.587], [-15.902, 7.309, 17.565], [-25.188, 8.228, 17.599], [-21.258, 6.356, 17.581], [-17.283, 4.572, 17.553], [-29.185, 10.042, 17.564], [-26.604, 5.515, 17.608], [-22.628, 3.663, 17.622], [-20.553, 7.748, 19.645], [-16.586, 5.938, 19.645], [-25.907, 6.844, 19.645], [-21.94, 5.034, 19.645], [-19.167, 10.463, 19.645], [-29.874, 8.653, 19.645], [-27.293, 4.129, 19.645], [-24.52, 9.558, 19.645], [-21.844, 10.011, 19.645], [-17.876, 8.201, 19.645], [-27.197, 9.106, 19.645], [-23.23, 7.296, 19.645], [-19.263, 5.486, 19.645], [-15.295, 3.676, 19.645], [-28.584, 6.391, 19.645], [-24.616, 4.581, 19.645], [-22.537, 8.653, 21.727], [-18.57, 6.844, 21.727], [-27.89, 7.748, 21.727], [-23.923, 5.938, 21.727], [-19.956, 4.129, 21.727], [-17.183, 9.558, 21.727], [-29.277, 5.034, 21.727], [-26.504, 10.463, 21.727], [-19.86, 9.106, 21.727], [-15.893, 7.296, 21.727], [-25.214, 8.201, 21.727], [-21.246, 6.391, 21.727], [-17.279, 4.581, 21.727], [-29.181, 10.011, 21.727], [-26.6, 5.486, 21.727], [-22.633, 3.676, 21.727]]}, "notes_on_the_results": {"warnings": ["To fit the cell, the film's area is enlarged by over 5%. The metal's surface energy is that strained film's. The comparison with measurements used unstrained ones, so it doesn't test this one.", "The work to part, the contact angle and any cap on the work of adhesion are the strained film's too. A thick film or a drop would shed the strain, and its values would need a less strained cell."]}, "run_times": ["search of a film's placings with PET-MAD (136 atoms): 82 s on 16 vCPUs (AMD EPYC).", "r²SCAN+rVV10 relaxation of a slab in our DFT code (136 atoms): 834 s on 60 vCPUs (AMD EPYC).", "r²SCAN+rVV10 relaxation of a slab in our DFT code, 4 runs (64 to 72 atoms): 97 to 683 s each on 16 vCPUs (AMD EPYC, Intel Xeon).", "r²SCAN+rVV10 relaxation of a metal's crystal and slab in our DFT code, 2 runs (16 atoms): 45 to 126 s each on 16 vCPUs (AMD EPYC, Intel Xeon)."]}